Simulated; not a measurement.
{"formula": "KInSe2", "space_group": "C2/c", "property": "relaxed structure and ground state", "method": {"name": "r²SCAN+rVV10", "program": "dft", "in_general": "The crystal is relaxed with density functional theory in a plane-wave PAW code, using r²SCAN+rVV10, with spin. That is r²SCAN, a meta-GGA functional, with the nonlocal rVV10 term for dispersion forces. DFT starts from a learned potential's guess (PET-MAD or PET-OMat) where that lies near the starting structure, and from the starting structure too where the guess goes far. A few collinear magnetic orders are tried wherever a moment survives, and the relaxation keeps the starting symmetry unless such an order lowers it. All this is at 0 K, for perfectly ordered crystals, without zero-point energy, spin–orbit coupling or a Hubbard U."}, "values": {"volume_Å3_per_atom": 31.25, "density_g_per_cm3": 4.14, "formation_energy_eV_per_atom": -1.096, "cohesive_energy_eV_per_atom": 3.34, "band_gap_eV": 2.06, "least_direct_gap_eV": 2.06, "magnetic_order": "none"}, "structure": {"cell": {"a": 11.438, "b": 11.441, "c": 15.463, "beta": 98.7}, "sites": [["K", "8f", 0.0174, 0.1684, 0.3853], ["K", "8f", 0.232, 0.416, 0.1218], ["In", "8f", 0.1019, 0.1977, 0.6515], ["In", "8f", 0.146, 0.4461, 0.8425], ["Se", "4e", 0, 0.4131, 0.25], ["Se", "4e", 0, 0.9402, 0.25], ["Se", "8f", 0.0587, 0.3107, 0.9495], ["Se", "8f", 0.1989, 0.0599, 0.5505], ["Se", "8f", 0.238, 0.1737, 0.2596]], "relaxed_in": "r²SCAN+rVV10", "starting_structure": "a measured one from the Crystallography Open Database", "before_relaxation": {"space_group": "C2/c", "cell": {"a": 11.414, "b": 11.41, "c": 15.586, "beta": 100.6}, "sites": [["K", "8f", 0.0329, 0.1867, 0.3866], ["K", "8f", 0.2174, 0.4385, 0.1175], ["In", "8f", 0.1005, 0.1884, 0.656], ["In", "8f", 0.1477, 0.4368, 0.8438], ["Se", "4e", 0, 0.425, 0.25], ["Se", "4e", 0, 0.9499, 0.25], ["Se", "8f", 0.0493, 0.3126, 0.9466], ["Se", "8f", 0.2007, 0.0619, 0.5547], ["Se", "8f", 0.2372, 0.1881, 0.2497]]}}, "measured": ["Measured at an unlisted temperature: a = 11.414 Å, b = 11.410 Å, c = 15.586 Å and β = 100.60° (Hua Hsueh Hsueh Pao 58, 1005, 2000; COD 1526917). The relaxed volume is 0.2% larger. In the measured cell, the relaxed fractional coordinates put the farthest atom 0.31 Å from its measured place."], "notes_on_the_results": {"notes": ["Relaxed KInSe₂: space group C2/c, 32 atoms in the primitive cell, 31.25 Å³ per atom, 4.14 g/cm³", "Neighbours: K1 has 7 Se at 3.26 to 3.83 Å [1 more Se at 4.49 Å]. K2 has 7 Se at 3.30 to 3.80 Å. In1 and In2 have 4 Se at 2.57 to 2.60 Å [InSe₄ tetrahedron, angles 101 to 117°]. Se1, Se2 and Se5 have 2 In at 2.58 to 2.60 Å (103 to 105° apart) and 4 K at 3.33 to 3.54 Å. Se3 and Se4 have 2 In at 2.57 to 2.59 Å (103 to 104° apart) and 3 K (2 at 3.26 to 3.33 and 1 at 3.80 to 3.83 Å). The shortest K–In distance is 3.95 Å.", "Formation energy: −1.096 eV per atom, from bcc K (space group Im-3m), fcc In (space group Fm-3m) and trigonal Se (space group P3_121).", "Magnetism: no moments survive from a start with parallel spins.", "Band gap (r²SCAN+rVV10): 2.06 eV, direct, at Γ."]}, "run_times": {"this_calculation": ["The learned potential PET-MAD, first guess at the structure, which DFT may not use (32 atoms): 15 s on 4 vCPUs (AMD EPYC).", "r²SCAN+rVV10 single point, 2 runs (32 atoms): 39 s (12 k-points, spin-polarised) and 42 s (48 k-points) on 16 vCPUs (Intel Xeon).", "r²SCAN+rVV10 relaxation (32 atoms, 12 k-points, 7 steps): 30 s on 16 vCPUs (AMD EPYC).", "r²SCAN+rVV10 single point with band energies, 2 runs (32 atoms, 12 k-points): 11 s (bands at 5 k-points) and 25 s (bands at 36 k-points) on 16 vCPUs (AMD EPYC).", "Together these used 40 vCPU-minutes."]}}